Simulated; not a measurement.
{"formula": "Ga4SnSe7", "space_group": "Pc", "property": "the band gap in LAK, TASK, mTASK or HLE17, semilocal stand-ins for a hybrid", "method": {"name": "a meta-GGA made for gaps, starting from the crystal as relaxed in r²SCAN+rVV10", "program": "VASP 6.6.1", "settings": {"functional": "mTASK"}, "run_in": "mTASK", "in_general": "Each meta-GGA is self-consistent on the ground state's structure and magnetic order, without spin–orbit coupling. Against measured gaps, our mean signed errors for s–p semiconductors and for insulators over 4.5 eV were: TASK +0.1 and −0.5 eV, mTASK +0.4 and +0.5, LAK −0.2 and −2.4, HLE17 −0.3 and −1.7, and r²SCAN −0.6 and −2.5. All were low for oxides with empty d shells, and TASK averaged −0.7 in oxides and fluorides. VASP gives the levels, and our own scripts find the band edges. Any check in GPAW calls Libxc through a wrapper of our own for LAK and HLE17, and makes some of its PAW files afresh."}, "structure": {"cell": {"a": 7.592, "b": 6.676, "c": 13.044, "beta": 106.78}, "sites": [["Ga", "2a", 0, 0.0614, 0], ["Ga", "2a", 0.2489, 0.4238, 0.5076], ["Ga", "2a", 0.3726, 0.2476, 0.2429], ["Ga", "2a", 0.5031, 0.073, 0.0028], ["Sn", "2a", 0.847, 0.3685, 0.1936], ["Se", "2a", 0.0909, 0.0583, 0.194], ["Se", "2a", 0.2115, 0.2444, 0.9232], ["Se", "2a", 0.3727, 0.413, 0.695], ["Se", "2a", 0.487, 0.2683, 0.4393], ["Se", "2a", 0.6096, 0.0537, 0.1965], ["Se", "2a", 0.7293, 0.2676, 0.9535], ["Se", "2a", 0.9539, 0.2745, 0.4344]], "relaxed_in": "r²SCAN+rVV10", "starting_structure": "a measured one from the Crystallography Open Database"}, "values": {"band_gap_in_mTASK_in_eV": 2.98, "excess_of_the_least_direct_gap_over_the_band_gap_in_mTASK_in_eV": 0.05}, "notes_on_the_results": {"notes": ["Band gap in mTASK, by VASP, on the structure that r²SCAN+rVV10 gave: 2.98 eV, indirect, from a point near k = (0.37, 0, −0.12) to Γ. The least direct gap is 3.03 eV, at Γ. Here k is in the reciprocal axes of the conventional cell.", "Band gap in r²SCAN+rVV10 itself, by our DFT code in the ground state: 2.14 eV, indirect, from the zone-boundary point k = (0.5, 0, 0) to Γ."]}, "run_times": {"this_calculation": ["VASP, mTASK ground state and band-edge search (24 atoms, 18 k-points): 22 min on 16 vCPUs (AMD EPYC)."]}}